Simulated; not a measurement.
{"pair": "Ru–Os", "atomic_numbers": [44, 76], "series": ["Short-range repulsion between Ru and another atom", "Short-range repulsion between Os and another atom"], "about": "The energy of two neutral atoms as they're pushed together, over that of the separate atoms in the same method. It sets how an ion scatters and slows in plasma etching, sputtering and implantation. Each value is that of the lowest electronic state found with the nuclei at rest. A real collision can be too fast to stay in that state, and can eject electrons, and in a solid the neighbours change the last few eV.", "method": "All-electron calculations in PySCF, spin-unrestricted, with scalar relativity (spin-free X2C), Gaussian nuclei, density fitting and no spin–orbit coupling. The basis is Dyall's uncontracted all-electron triple-zeta one, to which we added even-tempered diffuse functions, and d and f functions in its gaps. It has no counterpoise correction. Of the functionals, r²SCAN is the main one, and only ωB97M-V has a term for dispersion.", "search": "At each distance r²SCAN searched the spins and the numbers of filled σ, π, δ and φ orbitals, in the like double-zeta basis, with real orbitals and the symmetry C2v. It moved one electron at a time, tried the neighbouring distances' configurations and orbitals, and tried opposite spins on the two atoms. The other methods ranked up to twelve of its configurations within 2 eV of its lowest, in that basis. Its own lowest few and each of theirs were then run in the triple-zeta basis, where each method gives its lowest. They all start from r²SCAN's orbitals, so they can miss a state that it puts higher or lacks, as where Hartree–Fock would part the two spins further, or slide into another of the same symmetry. No solution's stability was tested, so one may be a saddle point, and too high. For each free atom, up to eight within 2 eV were run in every method. A d-block atom was also run from every high-spin filling of its s and d orbitals, and of their hybrids. Under about 100 eV, Hartree–Fock then made a like search of its own for the pair, and gives the lower of its two results. MP2 and CCSD(T) weren't run on that search's states.", "correlated_methods": "CCSD(T) is unrestricted MP2 in the triple-zeta basis, plus the difference between CCSD(T) and MP2 in the double-zeta one, without its highest empty orbitals. For the pair it's the lowest over the configurations that are lowest in r²SCAN, ωB97M-V or MP2. A run with an amplitude over 0.6 has broken down, and isn't counted, for the pair or for an atom. CCSD(T) also needs the same Hartree–Fock determinant in both bases. So under 100 eV it isn't given where a jump in the difference between their MP2 correlation energies suggests otherwise, as at about 0.2% of points. MP2 and CCSD(T) correlate the outer 16 of the 120 electrons, and are given only at distances where a gap still lies between those and the rest. In MP2 tests of four heavy pairs that freeze shallow shells, that raised the repulsion by up to 4% at 20 to 110 eV, and by up to 16% at a few eV.", "formulas": "ZBL, Kr–C and Molière aren't calculations of this pair. They're the general screened Coulomb formulas that simulators of sputtering and implantation use, with the last two on Firsov's screening length, as in SDTrimSP's manual (Mutzke et al., report IPP 2019-02).", "numerical_checks": "A sample of 89 pairs was searched again, about twice as widely. Atoms with open d shells are the hardest to search, and there is one such atom in 39 of those pairs, and two in 14. Of the sample's 1845 distances, the second search was over 0.05 eV lower at 5 (at worst by 0.08 eV, for Mg–La at 2.2 Å, or 4% of its energy of 2.11 eV), and the first at 4 (at worst by 0.12 eV, for Br–Zr at 2 Å, or 7.1% of its energy of -1.67 eV). At 24 test geometries of 12 pairs, a much finer grid, exact integrals on the same density, and dropping fewer nearly dependent functions each moved r²SCAN's repulsion by at most 0.004 eV, and at most 0.7%.", "lab_check": "This sort of pair hasn't been checked against measurements, which we have only for pairs of noble gases. Pairs of noble gases missed our check against 26 curves of 14 pairs, which were fitted to the scattering of fast beams between 1954 and 1974, and mostly come from one review (Leonas, Sov. Phys. Usp. 15, 266 (1973)). At the middles of those curves, from 0.4 to 78 eV, r²SCAN's closest approach is off by a mean 5.4% (the mark was 5%, the signed mean is +3.7% and the worst 13%), CCSD(T)'s by 5.4% and the ZBL formula's by 9.7%. In its changes between pairs, of a mean 0.61 Å, r²SCAN is off by 21% (the mark was a third), with the right sign in 219 of the 222 over 0.1 Å.", "doubts": ["All the methods lack spin–orbit coupling, which is strong in Os. In rough tests of six pairs with W, Pt, Pb or Bi (smeared r²SCAN without spin, in the double-zeta basis), it raised the repulsion by 8 to 48% at 2 to 5 eV, and moved it by up to 5% near 35 eV, and by at most 0.6% over 200 eV. So the last few eV are probably too low, and the free atom's spin needn't be the real one's.", "Some of these results are doubtful; see the notes after them."], "free_atoms_in_r²SCAN": {"Ru": {"spin": 4, "highest_filled_level_eV": -4.29}, "Os": {"spin": 4, "highest_filled_level_eV": -5.02}}, "energies_eV": [{"distance_Å": 0.4, "r²SCAN": 7582.5, "LDA": 7561.6, "PBE0": 7577.4, "ωB97M-V": 7581.8, "Hartree–Fock": 7591.7, "MP2": 7588.4, "CCSD(T)": 7588.9, "ZBL": 8274.3, "Kr–C": 7292.6, "Molière": 8778.6}, {"distance_Å": 0.45, "r²SCAN": 5260.7, "LDA": 5244.2, "PBE0": 5256.7, "ωB97M-V": 5260.1, "Hartree–Fock": 5266.7, "ZBL": 5839.6, "Kr–C": 5086.7, "Molière": 6364.5}, {"distance_Å": 0.5, "r²SCAN": 3716.9, "LDA": 3703.7, "PBE0": 3714.1, "ωB97M-V": 3716.8, "Hartree–Fock": 3721.8, "ZBL": 4215.9, "Kr–C": 3628.3, "Molière": 4684.5}, {"distance_Å": 0.6, "r²SCAN": 2001.0, "LDA": 1991.4, "PBE0": 1999.4, "ωB97M-V": 2001.3, "Hartree–Fock": 2005.2, "ZBL": 2316.3, "Kr–C": 1946.5, "Molière": 2620.9}, {"distance_Å": 0.7, "r²SCAN": 1145.8, "LDA": 1138.3, "PBE0": 1144.8, "ωB97M-V": 1146.4, "Hartree–Fock": 1150.6, "ZBL": 1341.6, "Kr–C": 1101.3, "Molière": 1511.3}, {"distance_Å": 0.8, "r²SCAN": 666.8, "LDA": 660.6, "PBE0": 666.2, "ωB97M-V": 667.4, "Hartree–Fock": 671.5, "ZBL": 808.4, "Kr–C": 647.0, "Molière": 890.2}, {"distance_Å": 0.9, "r²SCAN": 391.1, "LDA": 386.3, "PBE0": 390.8, "ωB97M-V": 391.7, "Hartree–Fock": 395.4, "ZBL": 502.6, "Kr–C": 390.7, "Molière": 532.7}, {"distance_Å": 1.0, "r²SCAN": 232.3, "LDA": 228.2, "PBE0": 232.1, "ωB97M-V": 232.8, "Hartree–Fock": 236.3, "ZBL": 320.9, "Kr–C": 240.6, "Molière": 322.8}, {"distance_Å": 1.1, "r²SCAN": 138.8, "LDA": 135.2, "PBE0": 138.7, "ωB97M-V": 139.2, "Hartree–Fock": 143.1, "MP2": 139.4, "CCSD(T)": 140.5, "ZBL": 209.8, "Kr–C": 150.4, "Molière": 197.6}, {"distance_Å": 1.2, "r²SCAN": 81.9, "LDA": 78.46, "PBE0": 81.86, "ωB97M-V": 82.32, "Hartree–Fock": 87.19, "MP2": 82.13, "CCSD(T)": 83.31, "ZBL": 140.0, "Kr–C": 95.07, "Molière": 122.0}, {"distance_Å": 1.3, "r²SCAN": 47.0, "LDA": 43.65, "PBE0": 47.06, "ωB97M-V": 47.48, "Hartree–Fock": 52.78, "MP2": 46.65, "CCSD(T)": 48.16, "ZBL": 95.2, "Kr–C": 60.63, "Molière": 75.81}, {"distance_Å": 1.4, "r²SCAN": 25.71, "LDA": 22.43, "PBE0": 25.9, "ωB97M-V": 26.3, "Hartree–Fock": 32.08, "MP2": 24.77, "CCSD(T)": 26.69, "ZBL": 65.87, "Kr–C": 38.95, "Molière": 47.4}, {"distance_Å": 1.5, "r²SCAN": 12.87, "LDA": 9.645, "PBE0": 13.21, "ωB97M-V": 13.62, "Hartree–Fock": 19.86, "MP2": 11.34, "CCSD(T)": 13.73, "ZBL": 46.29, "Kr–C": 25.17, "Molière": 29.79}, {"distance_Å": 1.6, "r²SCAN": 5.291, "LDA": 2.082, "PBE0": 5.692, "ωB97M-V": 6.046, "Hartree–Fock": 12.85, "MP2": 3.319, "CCSD(T)": 5.983, "ZBL": 32.99, "Kr–C": 16.34, "Molière": 18.8}, {"distance_Å": 1.8, "r²SCAN": -1.356, "LDA": -4.589, "PBE0": -0.895, "ωB97M-V": -0.521, "Hartree–Fock": 6.655, "MP2": -4.312, "CCSD(T)": -0.979, "ZBL": 17.37, "Kr–C": 6.973, "Molière": 7.577}, {"distance_Å": 2.0, "r²SCAN": -3.144, "LDA": -5.864, "PBE0": -2.22, "ωB97M-V": -1.671, "Hartree–Fock": 3.078, "MP2": -6.594, "CCSD(T)": -2.512, "ZBL": 9.502, "Kr–C": 3.014, "Molière": 3.092}], "closest_approach": {"about": "The turning point of a head-on collision with that energy in the centre-of-mass frame, by interpolating each method's energies.", "values": [{"energy_eV": 1, "distance_Å": {"r²SCAN": 1.698, "LDA": 1.621, "PBE0": 1.707, "ωB97M-V": 1.717, "MP2": 1.642, "CCSD(T)": 1.709, "ZBL": 2.825, "Kr–C": 2.267, "Molière": 2.255}, "formulas'_errors_in_%_of_r²SCAN's_distance": {"ZBL": 66.4, "Kr–C": 33.5, "Molière": 32.8}, "of_the_methods_but_Hartree–Fock": {"spread_in_%_of_r²SCAN's_distance": 5.6, "against_ZBL": "all stop the atoms closer together"}}, {"energy_eV": 3, "distance_Å": {"r²SCAN": 1.646, "LDA": 1.584, "PBE0": 1.653, "ωB97M-V": 1.66, "MP2": 1.605, "CCSD(T)": 1.657, "ZBL": 2.41, "Kr–C": 2.001, "Molière": 2.007}, "formulas'_errors_in_%_of_r²SCAN's_distance": {"ZBL": 46.4, "Kr–C": 21.6, "Molière": 21.9}, "of_the_methods_but_Hartree–Fock": {"spread_in_%_of_r²SCAN's_distance": 4.6, "against_ZBL": "all stop the atoms closer together"}}, {"energy_eV": 10, "distance_Å": {"r²SCAN": 1.532, "LDA": 1.496, "PBE0": 1.536, "ωB97M-V": 1.541, "Hartree–Fock": 1.673, "MP2": 1.514, "CCSD(T)": 1.541, "ZBL": 1.983, "Kr–C": 1.715, "Molière": 1.739}, "formulas'_errors_in_%_of_r²SCAN's_distance": {"ZBL": 29.4, "Kr–C": 12.0, "Molière": 13.5}, "of_the_methods_but_Hartree–Fock": {"spread_in_%_of_r²SCAN's_distance": 2.9, "against_ZBL": "all stop the atoms closer together"}}, {"energy_eV": 30, "distance_Å": {"r²SCAN": 1.375, "LDA": 1.358, "PBE0": 1.376, "ωB97M-V": 1.378, "Hartree–Fock": 1.414, "MP2": 1.371, "CCSD(T)": 1.381, "ZBL": 1.629, "Kr–C": 1.46, "Molière": 1.498}, "formulas'_errors_in_%_of_r²SCAN's_distance": {"ZBL": 18.4, "Kr–C": 6.1, "Molière": 8.9}, "of_the_methods_but_Hartree–Fock": {"spread_in_%_of_r²SCAN's_distance": 1.6, "against_ZBL": "all stop the atoms closer together"}}, {"energy_eV": 100, "distance_Å": {"r²SCAN": 1.163, "LDA": 1.156, "PBE0": 1.162, "ωB97M-V": 1.163, "Hartree–Fock": 1.172, "MP2": 1.164, "CCSD(T)": 1.166, "ZBL": 1.287, "Kr–C": 1.189, "Molière": 1.242}, "formulas'_errors_in_%_of_r²SCAN's_distance": {"ZBL": 10.7, "Kr–C": 2.3, "Molière": 6.8}, "of_the_methods_but_Hartree–Fock": {"spread_in_%_of_r²SCAN's_distance": 0.9, "against_ZBL": "all stop the atoms closer together"}}, {"energy_eV": 300, "distance_Å": {"r²SCAN": 0.951, "LDA": 0.948, "PBE0": 0.951, "ωB97M-V": 0.951, "Hartree–Fock": 0.953, "ZBL": 1.016, "Kr–C": 0.954, "Molière": 1.015}, "formulas'_errors_in_%_of_r²SCAN's_distance": {"ZBL": 6.8, "Kr–C": 0.4, "Molière": 6.7}, "of_the_methods_but_Hartree–Fock": {"spread_in_%_of_r²SCAN's_distance": 0.3, "against_ZBL": "all stop the atoms closer together"}}, {"energy_eV": 1000, "distance_Å": {"r²SCAN": 0.725, "LDA": 0.724, "PBE0": 0.725, "ωB97M-V": 0.725, "Hartree–Fock": 0.726, "ZBL": 0.757, "Kr–C": 0.718, "Molière": 0.778}, "formulas'_errors_in_%_of_r²SCAN's_distance": {"ZBL": 4.4, "Kr–C": -1.0, "Molière": 7.3}, "of_the_methods_but_Hartree–Fock": {"spread_in_%_of_r²SCAN's_distance": 0.2, "against_ZBL": "all stop the atoms closer together"}}, {"energy_eV": 3000, "distance_Å": {"r²SCAN": 0.533, "LDA": 0.532, "PBE0": 0.533, "ωB97M-V": 0.533, "Hartree–Fock": 0.533, "ZBL": 0.556, "Kr–C": 0.529, "Molière": 0.576}, "formulas'_errors_in_%_of_r²SCAN's_distance": {"ZBL": 4.2, "Kr–C": -0.7, "Molière": 8.1}, "of_the_methods_but_Hartree–Fock": {"spread_in_%_of_r²SCAN's_distance": 0.1, "against_ZBL": "all stop the atoms closer together"}}]}, "momentum_transfer_cross_section": {"about": "The classical scattering integral of 1 − cos θ over the impact area, at that energy in the centre-of-mass frame, by our own quadrature. A calculated curve counts only where it's positive, so the pair's attraction is left out. The nuclear stopping is the energy that the moving atom loses to one at rest, integrated over the impact area, and so is that area times half its loss in a head-on collision. It's for the elements' mean masses, and leaves out electronic stopping.", "values": [{"energy_eV": 100, "area_Å²": {"r²SCAN": 4.76, "LDA": 4.7, "PBE0": 4.76, "ωB97M-V": 4.77, "MP2": 4.77, "CCSD(T)": 4.79, "ZBL": 5.98, "Kr–C": 5.02, "Molière": 5.41}, "formulas'_errors_in_%_of_r²SCAN's_area": {"ZBL": 25.6, "Kr–C": 5.4, "Molière": 13.6}, "nuclear_stopping": {"Ru on Os": {"energy_in_the_laboratory_eV": 153, "eV_Å²": {"r²SCAN": 330.0, "ZBL": 415.0}}, "Os on Ru": {"energy_in_the_laboratory_eV": 288, "eV_Å²": {"r²SCAN": 622.0, "ZBL": 781.0}}}}, {"energy_eV": 300, "area_Å²": {"r²SCAN": 3.28, "LDA": 3.26, "PBE0": 3.28, "ωB97M-V": 3.28, "ZBL": 3.79, "Kr–C": 3.32, "Molière": 3.7}, "formulas'_errors_in_%_of_r²SCAN's_area": {"ZBL": 15.5, "Kr–C": 1.1, "Molière": 12.8}, "nuclear_stopping": {"Ru on Os": {"energy_in_the_laboratory_eV": 459, "eV_Å²": {"r²SCAN": 682.0, "ZBL": 788.0}}, "Os on Ru": {"energy_in_the_laboratory_eV": 865, "eV_Å²": {"r²SCAN": 1280.0, "ZBL": 1480.0}}}}, {"energy_eV": 1000, "area_Å²": {"r²SCAN": 1.98, "LDA": 1.97, "PBE0": 1.97, "ωB97M-V": 1.98, "ZBL": 2.17, "Kr–C": 1.94, "Molière": 2.25}, "formulas'_errors_in_%_of_r²SCAN's_area": {"ZBL": 9.7, "Kr–C": -1.7, "Molière": 14.1}, "nuclear_stopping": {"Ru on Os": {"energy_in_the_laboratory_eV": 1531, "eV_Å²": {"r²SCAN": 1370.0, "ZBL": 1500.0}}, "Os on Ru": {"energy_in_the_laboratory_eV": 2882, "eV_Å²": {"r²SCAN": 2580.0, "ZBL": 2830.0}}}}, {"energy_eV": 3000, "area_Å²": {"r²SCAN": 1.12, "LDA": 1.11, "PBE0": 1.12, "ωB97M-V": 1.12, "ZBL": 1.21, "Kr–C": 1.1, "Molière": 1.3}, "formulas'_errors_in_%_of_r²SCAN's_area": {"ZBL": 8.2, "Kr–C": -2.0, "Molière": 16.3}, "nuclear_stopping": {"Ru on Os": {"energy_in_the_laboratory_eV": 4594, "eV_Å²": {"r²SCAN": 2330.0, "ZBL": 2520.0}}, "Os on Ru": {"energy_in_the_laboratory_eV": 8646, "eV_Å²": {"r²SCAN": 4380.0, "ZBL": 4740.0}}}}]}, "electronic_states": {"about": "In r²SCAN. The screening is the energy as a share of the bare nuclei's repulsion. The spin is the excess of electrons with one spin over those with the other, or 2S. Where S² is well over S(S + 1), the determinant mixes several spin states, and its spin needn't be the true ground state's. Other methods' spins are given where their lowest configuration's differs. A dipole is positive if the second atom's end is. The next configuration's energy is over the lowest's, and is given only where one that was run lies within 1 eV. It has to differ in its numbers of σ, π, δ or φ electrons, or of doubly filled orbitals.", "values": [{"distance_Å": 0.4, "screening": 0.063, "electrons": "42 σ, 50 π, 24 δ, 4 φ", "spin": 2, "S²": 2.5, "highest_filled_level_eV": -4.42, "dipole_D": -3.35, "spin_in_other_methods": {"Hartree–Fock": 4, "MP2": 4}, "next_configuration_eV": 0.05, "starts_tried": 25}, {"distance_Å": 0.45, "screening": 0.0492, "electrons": "43 σ, 50 π, 23 δ, 4 φ", "spin": 4, "S²": 6.01, "highest_filled_level_eV": -3.77, "dipole_D": 0.49, "spin_in_other_methods": {"LDA": 2}, "next_configuration_eV": 0.08, "starts_tried": 30}, {"distance_Å": 0.5, "screening": 0.0386, "electrons": "43 σ, 50 π, 23 δ, 4 φ", "spin": 4, "S²": 6.01, "highest_filled_level_eV": -3.23, "dipole_D": -0.73, "next_configuration_eV": 0.61, "starts_tried": 33}, {"distance_Å": 0.6, "screening": 0.0249, "electrons": "44 σ, 50 π, 22 δ, 4 φ", "spin": 6, "S²": 12.0, "highest_filled_level_eV": -3.88, "dipole_D": 1.07, "next_configuration_eV": 0.39, "starts_tried": 21}, {"distance_Å": 0.7, "screening": 0.0167, "electrons": "44 σ, 50 π, 22 δ, 4 φ", "spin": 6, "S²": 12.0, "highest_filled_level_eV": -4.47, "dipole_D": 0.42, "starts_tried": 26}, {"distance_Å": 0.8, "screening": 0.0111, "electrons": "44 σ, 50 π, 22 δ, 4 φ", "spin": 4, "S²": 6.32, "highest_filled_level_eV": -4.22, "dipole_D": -0.44, "spin_in_other_methods": {"Hartree–Fock": 6}, "next_configuration_eV": 0.09, "starts_tried": 24}, {"distance_Å": 0.9, "screening": 0.00731, "electrons": "44 σ, 50 π, 22 δ, 4 φ", "spin": 4, "S²": 6.07, "highest_filled_level_eV": -4.39, "dipole_D": -0.82, "spin_in_other_methods": {"Hartree–Fock": 6}, "next_configuration_eV": 0.37, "starts_tried": 25}, {"distance_Å": 1.0, "screening": 0.00482, "electrons": "44 σ, 50 π, 22 δ, 4 φ", "spin": 4, "S²": 6.03, "highest_filled_level_eV": -4.43, "dipole_D": -1.07, "spin_in_other_methods": {"Hartree–Fock": 6}, "next_configuration_eV": 0.18, "starts_tried": 21}, {"distance_Å": 1.1, "screening": 0.00317, "electrons": "45 σ, 49 π, 22 δ, 4 φ", "spin": 4, "S²": 6.01, "highest_filled_level_eV": -4.39, "dipole_D": -0.69, "spin_in_other_methods": {"Hartree–Fock": 6}, "next_configuration_eV": 0.12, "starts_tried": 19}, {"distance_Å": 1.2, "screening": 0.00204, "electrons": "45 σ, 48 π, 23 δ, 4 φ", "spin": 2, "S²": 2.01, "highest_filled_level_eV": -3.52, "dipole_D": -0.72, "next_configuration_eV": 0.37, "starts_tried": 46}, {"distance_Å": 1.3, "screening": 0.00127, "electrons": "45 σ, 48 π, 23 δ, 4 φ", "spin": 2, "S²": 2.01, "highest_filled_level_eV": -3.83, "dipole_D": -0.5, "next_configuration_eV": 0.75, "starts_tried": 40}, {"distance_Å": 1.4, "screening": 0.000747, "electrons": "45 σ, 48 π, 23 δ, 4 φ", "spin": 2, "S²": 2.01, "highest_filled_level_eV": -3.88, "dipole_D": -0.21, "next_configuration_eV": 0.65, "starts_tried": 41}, {"distance_Å": 1.5, "screening": 0.000401, "electrons": "45 σ, 48 π, 23 δ, 4 φ", "spin": 2, "S²": 2.01, "highest_filled_level_eV": -3.93, "dipole_D": 0.07, "next_configuration_eV": 0.45, "starts_tried": 39}, {"distance_Å": 1.6, "screening": 0.000176, "electrons": "45 σ, 48 π, 23 δ, 4 φ", "spin": 2, "S²": 2.01, "highest_filled_level_eV": -4.0, "dipole_D": 0.26, "spin_in_other_methods": {"LDA": 0, "PBE0": 0, "ωB97M-V": 0, "MP2": 0, "CCSD(T)": 0}, "next_configuration_eV": 0.31, "starts_tried": 43}, {"distance_Å": 1.8, "screening": -5.07e-05, "electrons": "45 σ, 48 π, 23 δ, 4 φ", "spin": 2, "S²": 2.01, "highest_filled_level_eV": -4.13, "dipole_D": 0.18, "spin_in_other_methods": {"LDA": 0, "PBE0": 0, "ωB97M-V": 0, "Hartree–Fock": 4, "MP2": 0, "CCSD(T)": 0}, "next_configuration_eV": 0.2, "starts_tried": 45}, {"distance_Å": 2.0, "screening": -0.000131, "electrons": "45 σ, 49 π, 22 δ, 4 φ", "spin": 4, "S²": 6.04, "highest_filled_level_eV": -4.52, "dipole_D": -0.49, "spin_in_other_methods": {"LDA": 0, "ωB97M-V": 2, "Hartree–Fock": 6, "MP2": 0, "CCSD(T)": 0}, "next_configuration_eV": 0.06, "starts_tried": 51}]}, "convergence_with_the_basis": [{"distance_Å": 0.5, "r²SCAN_eV": {"double_zeta": 3747.5, "triple_zeta": 3716.9, "quadruple_zeta": 3708.9}, "triple_over_quadruple_in_%": 0.2}, {"distance_Å": 1.0, "r²SCAN_eV": {"double_zeta": 236.3, "triple_zeta": 232.3, "quadruple_zeta": 230.0}, "triple_over_quadruple_in_%": 1.0}, {"distance_Å": 1.4, "r²SCAN_eV": {"double_zeta": 26.77, "triple_zeta": 25.71, "quadruple_zeta": 25.42}, "triple_over_quadruple_in_%": 1.1}, {"distance_Å": 1.6, "r²SCAN_eV": {"double_zeta": 5.805, "triple_zeta": 5.291, "quadruple_zeta": 5.201}, "triple_over_quadruple_in_%": 1.7}], "against_VASP": {"about": "How close VASP's PAW files can come. These are other runs than those above: r²SCAN without spin and with Fermi smearing of 0.3 eV, for the pair and its atoms, so that both codes treat spin and occupations alike. The values are free energies. VASP had its PBE-made files, a cubic box of 11 Å and the stated cutoff. Its error is against PySCF with all electrons, and includes those of its frozen cores, its overlapping spheres, its cutoff and its box, and that of PySCF's basis. The box's reached 3.5% in tests with Cs, at 3 eV. VASP's error is given as a percentage only where the all-electron repulsion is over 3 eV. A null is a run that didn't converge or finish, as VASP's may not where its spheres overlap far.", "values": [{"distance_Å": 1.1, "all_electrons_eV": 135.3, "VASP_eV": {"Ru and Os at 400 eV": 42.69, "Ru_pv and Os_pv at 400 eV": 147.0, "Ru_sv_GW and Os_sv_GW at 900 eV": 157.0}, "error_in_%": {"Ru and Os at 400 eV": -68.4, "Ru_pv and Os_pv at 400 eV": 8.7, "Ru_sv_GW and Os_sv_GW at 900 eV": 16.1}}, {"distance_Å": 1.2, "all_electrons_eV": 78.41, "VASP_eV": {"Ru and Os at 400 eV": 23.78, "Ru_pv and Os_pv at 400 eV": 91.01, "Ru_sv_GW and Os_sv_GW at 900 eV": 90.82}, "error_in_%": {"Ru and Os at 400 eV": -69.7, "Ru_pv and Os_pv at 400 eV": 16.1, "Ru_sv_GW and Os_sv_GW at 900 eV": 15.8}}, {"distance_Å": 1.3, "all_electrons_eV": 43.57, "VASP_eV": {"Ru and Os at 400 eV": 12.65, "Ru_pv and Os_pv at 400 eV": 54.05, "Ru_sv_GW and Os_sv_GW at 900 eV": 49.59}, "error_in_%": {"Ru and Os at 400 eV": -71.0, "Ru_pv and Os_pv at 400 eV": 24.0, "Ru_sv_GW and Os_sv_GW at 900 eV": 13.8}}, {"distance_Å": 1.4, "all_electrons_eV": 22.27, "VASP_eV": {"Ru and Os at 400 eV": 5.995, "Ru_pv and Os_pv at 400 eV": 29.79, "Ru_sv_GW and Os_sv_GW at 900 eV": 24.82}, "error_in_%": {"Ru and Os at 400 eV": -73.1, "Ru_pv and Os_pv at 400 eV": 33.8, "Ru_sv_GW and Os_sv_GW at 900 eV": 11.4}}, {"distance_Å": 1.5, "all_electrons_eV": 9.406, "VASP_eV": {"Ru and Os at 400 eV": 1.436, "Ru_pv and Os_pv at 400 eV": 14.34, "Ru_sv_GW and Os_sv_GW at 900 eV": 10.44}, "error_in_%": {"Ru and Os at 400 eV": -84.7, "Ru_pv and Os_pv at 400 eV": 52.5, "Ru_sv_GW and Os_sv_GW at 900 eV": 11.0}}, {"distance_Å": 1.6, "all_electrons_eV": 1.795, "VASP_eV": {"Ru and Os at 400 eV": -1.926, "Ru_pv and Os_pv at 400 eV": 4.858, "Ru_sv_GW and Os_sv_GW at 900 eV": 2.282}}, {"distance_Å": 1.8, "all_electrons_eV": -4.926, "VASP_eV": {"Ru and Os at 400 eV": -5.728, "Ru_pv and Os_pv at 400 eV": -3.893, "Ru_sv_GW and Os_sv_GW at 900 eV": -4.774}}, {"distance_Å": 2.0, "all_electrons_eV": -6.517, "VASP_eV": {"Ru and Os at 400 eV": -6.719, "Ru_pv and Os_pv at 400 eV": -6.22, "Ru_sv_GW and Os_sv_GW at 900 eV": -6.475}}, {"distance_Å": 2.2, "all_electrons_eV": -6.219, "VASP_eV": {"Ru and Os at 400 eV": -6.255, "Ru_pv and Os_pv at 400 eV": -6.135, "Ru_sv_GW and Os_sv_GW at 900 eV": -6.203}}, {"distance_Å": 2.4, "all_electrons_eV": -5.298, "VASP_eV": {"Ru and Os at 400 eV": -5.294, "Ru_pv and Os_pv at 400 eV": -5.263, "Ru_sv_GW and Os_sv_GW at 900 eV": -5.285}}]}, "notes_on_the_results": {"doubts": ["At 0.4 Å a coupled-cluster amplitude is over 0.25, so one determinant describes the pair poorly, and MP2 and CCSD(T) are less sure there.", "At 1.5, 1.6, 1.8, 2 Å MP2 is over 1.5 eV and over 10% from CCSD(T), so its second order isn't enough there."]}, "run_times": ["a free atom's levels in PySCF, in r²SCAN and then Hartree–Fock, to choose its frozen core, 2 runs (1 atoms): 20 to 31 s each on 16 vCPUs (AMD EPYC).", "all-electron runs of a free atom in PySCF: a search of its configurations in r²SCAN, and then LDA, PBE0, ωB97M-V, Hartree–Fock, MP2 and CCSD(T), 2 runs (1 atoms): 133 to 340 s each on 16 vCPUs (AMD EPYC, Intel Xeon).", "all-electron runs of the pair at each distance in PySCF: a search of its configurations in r²SCAN, and then LDA, PBE0, ωB97M-V, Hartree–Fock, MP2 and CCSD(T) (2 atoms): 18,353 s on 32 vCPUs (AMD EPYC).", "a search of the pair's configurations, in all-electron Hartree–Fock in PySCF (2 atoms): 8,622 s on 32 vCPUs (AMD EPYC).", "all-electron runs of a free atom in PySCF, from each high-spin filling of its s and d orbitals: r²SCAN, LDA, PBE0, ωB97M-V, Hartree–Fock, MP2 and CCSD(T), 2 runs (1 atoms): 337 to 631 s each on 16 vCPUs (AMD EPYC, Intel Xeon).", "all-electron r²SCAN single points without spin in PySCF, of the pair and its atoms (2 atoms): 381 s on 16 vCPUs (AMD EPYC)."]}